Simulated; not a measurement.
{"material": "amorphous Zr₈₃Ga₁₇ oxide", "family": "optical oxide films and glasses", "design": {"base": "Zr", "second": "Ga", "second_percent": 17, "third": null, "third_percent": 0, "fourth": null, "fourth_percent": 0}, "nominal_atomic_percent": {"Ga": 5.83, "O": 65.69, "Zr": 28.47}, "method": "One cell of this glass, which learned potentials quenched from the melt and DFT then relaxed. One cell's values scatter about the glass's. Springs kept the hot anions from pairing. So fast a quench leaves more disorder than a real glass has, and the composition may really crystallise or unmix. VASP then calculated the cells in r²SCAN+rVV10 at one k-point, without spin. A cell counts as relaxed if no force is over 0.15 eV/Å. A learned potential proposes how the ions follow a strain or a field, and directions in which it slides are pinned. That can leave one cell's modulus a fifth too high. The moduli are Voigt's averages, an upper bound. Neighbours are counted within 1.32 times the cation's usual distance to its three nearest anions, and their means are over the cations. The mean bond length averages each kind of bond's median. The formation energy is from the elements' crystals and molecules, whose runs had their own cutoff and k-meshes, with no correction. The electrons' responses are plain r²SCAN's. The spectrum is of independent electrons on a finer mesh, with the empty bands raised by HSE06's shift. Tauc's line is fitted where α is 30,000 to 200,000 per cm, and no gap is given where it ends well below the cells' lowest transitions. The index is at 633 nm, from ε∞ in a finite field, with that spectrum's dispersion.", "check_against_measurements": {"summary": "Against measurements on dense films and bulk glasses of oxides and oxynitrides, this method's mean error, and its root-mean-square error in a change, were: density 1% low and 5% (45 cases); Young's modulus 18% low and 21% (29 cases); index 1% high and 3% (34 cases); dielectric constant κ 3% low and 37% (76 cases); Tauc gap 13% low and 23% (31 cases, and 1 with no value). Over amorphous materials of all sorts, they were 1% high and 2% for 50 bond lengths, and 1% high and 13% for 53 coordination numbers. No formation energy or thermal conductivity was compared.", "properties": {"density": {"bar": "met", "least_change_taken_as_resolved": "12%"}, "Young's modulus": {"bar": "missed, with an error in a change of 21% (23% among films), against a bar of 11% and 64% for predicting no change", "least_change_taken_as_resolved": "26%"}, "refractive index": {"bar": "missed, with an error in a change of 4.1% among films, against a bar of 3.5% and 19% for predicting no change", "least_change_taken_as_resolved": "7%"}, "dielectric constant κ": {"bar": "missed, with an error in a change of 37% (45% among films), against a bar of 15% and 90% for predicting no change", "least_change_taken_as_resolved": "57%"}, "Tauc gap": {"bar": "missed, with an error in a change of 23%, against a bar of 9% and 39% for predicting no change", "least_change_taken_as_resolved": "26%"}, "mean bond length": {"bar": "missed, with an error in a change of 2.7% among films, against a bar of 2% and 22% for predicting no change", "least_change_taken_as_resolved": "4%"}, "mean coordination number": {"bar": "missed, with an error in a change of 13% (15% among films), against a bar of 10% and 69% for predicting no change", "least_change_taken_as_resolved": "17%"}}}, "known_limit": "In the comparison with measurements, five of nine films with much La or Zr had a calculated κ of 1.6 to 1.8 times the measured one, though two of LaLuO₃ had a third too little. So a rise in κ that comes from adding either may not be real.", "atoms_in_the_cell": {"Ga": 6, "O": 65, "Zr": 28}, "density_g_per_cm3": 5.575, "youngs_modulus_gpa": 145.258, "mean_coordination": 6.147, "mean_bond_length_angstrom": 2.103, "formation_energy_ev_per_atom": -3.405, "static_dielectric_constant": 21.266, "refractive_index": 2.175, "tauc_gap_ev": 5.122, "bulk_modulus_gpa": 153.596, "shear_modulus_gpa": 54.105, "electronic_dielectric_constant": 4.573, "hse06_gap_between_levels_at_gamma_ev": 4.945, "failures": [], "structure_from_the_learned_potential": {"cubic_cell_side_angstrom": 10.602, "positions_angstrom": {"Ga": [[0.551, 1.016, 9.971], [8.289, 8.026, 3.14], [10.577, 5.704, 6.104], [5.811, 5.439, 6.126], [0.63, 3.499, 8.058], [7.534, 8.101, 5.831]], "O": [[2.327, 7.477, 6.693], [4.778, 6.711, 7.094], [8.165, 5.321, 10.03], [5.887, 7.088, 9.912], [3.069, 4.133, 0.991], [4.519, 10.22, 4.727], [4.729, 9.543, 2.216], [3.854, 6.583, 1.403], [2.347, 9.044, 1.331], [4.699, 4.889, 3.546], [8.948, 9.496, 2.109], [4.778, 9.297, 10.134], [7.891, 1.749, 7.088], [6.211, 4.265, 1.399], [7.51, 6.857, 7.975], [6.779, 4.26, 7.265], [3.506, 7.72, 4.1], [2.094, 1.916, 0.068], [5.213, 1.722, 6.181], [6.09, 3.112, 9.618], [7.934, 1.179, 3.621], [8.32, 2.143, 0.51], [0.439, 4.019, 1.405], [1.917, 10.331, 9.542], [10.408, 2.743, 9.524], [4.198, 4.454, 6.108], [0.499, 1.986, 3.326], [10.471, 0.227, 0.971], [0.235, 8.186, 9.975], [4.003, 1.735, 8.355], [3.473, 9.691, 7.533], [5.412, 1.994, 3.04], [8.28, 9.22, 7.219], [9.66, 7.123, 2.175], [9.895, 1.985, 5.685], [9.659, 4.366, 7.342], [2.187, 9.887, 5.304], [2.819, 0.839, 2.304], [2.105, 4.199, 8.972], [4.408, 4.9, 9.021], [9.641, 0.326, 9.079], [9.923, 4.435, 4.782], [6.705, 6.509, 4.995], [2.927, 2.137, 4.83], [2.546, 6.861, 9.224], [8.671, 4.656, 2.307], [8.16, 8.606, 9.999], [6.803, 0.203, 9.115], [4.595, 1.645, 0.43], [1.478, 4.601, 6.493], [0.779, 9.235, 3.351], [6.798, 7.165, 2.249], [0.9, 6.565, 4.559], [0.496, 9.597, 7.201], [10.592, 5.544, 9.98], [6.784, 0.215, 1.382], [7.145, 9.102, 4.221], [1.393, 6.5, 1.869], [6.853, 3.837, 4.669], [9.127, 7.54, 4.866], [1.855, 4.268, 3.545], [5.949, 8.899, 6.731], [9.76, 10.086, 5.102], [1.493, 2.005, 7.059], [10.431, 7.065, 7.36]], "Zr": [[0.325, 8.619, 1.417], [3.77, 3.127, 9.832], [4.795, 3.052, 4.665], [1.033, 2.937, 5.144], [6.161, 0.025, 3.409], [0.494, 8.52, 5.365], [9.346, 3.92, 0.284], [6.488, 8.734, 8.691], [6.418, 5.327, 9.05], [1.902, 5.625, 0.072], [3.07, 5.618, 7.537], [8.401, 3.392, 6.001], [3.397, 10.561, 0.362], [4.097, 8.472, 6.018], [3.048, 6.005, 3.188], [3.219, 0.897, 6.565], [10.48, 5.417, 2.975], [8.42, 10.516, 0.18], [6.776, 5.225, 3.012], [6.346, 2.295, 1.139], [5.227, 7.883, 1.052], [1.972, 2.666, 2.011], [6.137, 1.786, 8.086], [9.4, 0.219, 7.054], [1.701, 8.622, 8.449], [9.314, 6.958, 9.097], [9.702, 0.472, 3.384], [2.903, 9.722, 3.358]]}}, "structure_relaxed_by_dft": {"cubic_cell_side_angstrom": 10.612, "positions_angstrom": {"Ga": [[0.526, 1.114, 9.914], [8.092, 8.111, 2.678], [10.367, 5.856, 6.295], [5.789, 5.354, 6.011], [0.576, 3.597, 8.05], [7.682, 7.991, 5.876]], "O": [[2.296, 7.488, 6.637], [4.766, 6.646, 6.962], [8.068, 5.363, 10.104], [5.819, 7.173, 9.856], [2.966, 4.08, 0.974], [4.695, 10.165, 4.72], [4.901, 9.543, 2.251], [3.733, 6.466, 1.358], [2.575, 8.943, 1.277], [4.649, 4.925, 3.666], [9.132, 9.456, 1.854], [4.762, 9.412, 10.088], [7.847, 1.712, 6.995], [6.081, 4.191, 1.498], [7.573, 6.879, 7.998], [6.738, 4.238, 7.271], [3.571, 7.74, 4.058], [2.108, 1.937, 10.573], [5.157, 1.723, 6.225], [6.018, 3.183, 9.637], [8.072, 1.134, 3.693], [8.214, 2.203, 0.36], [0.251, 3.865, 1.548], [1.808, 10.332, 9.52], [10.377, 2.837, 9.509], [4.12, 4.36, 6.158], [0.545, 1.918, 3.472], [10.438, 0.668, 1.028], [0.219, 8.264, 10.138], [4.025, 1.676, 8.451], [3.477, 9.664, 7.556], [5.467, 1.884, 3.101], [8.275, 9.28, 7.207], [9.636, 7.141, 2.481], [9.968, 2.056, 5.843], [9.536, 4.464, 7.408], [2.345, 9.882, 5.278], [2.78, 0.815, 2.202], [2.073, 4.278, 8.967], [4.359, 4.975, 9.05], [9.682, 0.354, 9.003], [9.912, 4.445, 4.825], [6.861, 6.443, 4.976], [2.916, 2.046, 4.867], [2.616, 6.934, 9.221], [8.58, 4.717, 2.329], [8.146, 8.678, 9.99], [6.814, 0.278, 9.129], [4.573, 1.654, 0.446], [1.338, 4.711, 6.51], [0.923, 9.356, 3.261], [6.627, 7.154, 2.06], [1.078, 6.59, 4.37], [0.518, 9.577, 7.095], [10.566, 5.584, 10.238], [6.93, 0.223, 1.445], [7.424, 8.978, 4.159], [1.304, 6.454, 1.832], [6.786, 3.819, 4.692], [9.476, 7.324, 5.502], [1.847, 4.196, 3.54], [6.003, 8.8, 6.698], [9.86, 10.041, 5.007], [1.555, 2.088, 7.136], [0.062, 6.989, 7.849]], "Zr": [[0.487, 8.385, 1.513], [3.775, 3.166, 9.844], [4.732, 2.994, 4.652], [1.068, 2.971, 5.197], [6.315, 10.606, 3.465], [0.669, 8.53, 5.233], [9.284, 3.941, 0.286], [6.512, 8.825, 8.678], [6.381, 5.39, 9.013], [1.998, 5.665, 0.028], [3.032, 5.646, 7.488], [8.385, 3.4, 6.007], [3.329, 0.029, 0.232], [4.121, 8.489, 6.011], [2.956, 6.018, 3.241], [3.204, 0.899, 6.669], [10.444, 5.333, 3.05], [8.497, 0.006, 0.109], [6.71, 5.255, 3.005], [6.312, 2.253, 1.147], [4.954, 7.937, 0.936], [1.815, 2.606, 1.949], [6.152, 1.865, 8.087], [9.446, 0.204, 6.955], [1.589, 8.577, 8.439], [9.284, 6.975, 9.279], [9.825, 0.422, 3.256], [3.093, 9.785, 3.328]]}}, "run_times": ["melt and quench on the learned potential PET-MAD-S 1.6 (with VASP's single points, to correct its pressure), 6 runs (99 to 102 atoms): 6,680 to 15,645 s each on 4 vCPUs (AMD EPYC).", "r²SCAN+rVV10 relaxation in VASP, 6 runs (99 to 102 atoms): 601 to 1,948 s each on 16 vCPUs (AMD EPYC, Intel Xeon).", "r²SCAN response to a field in VASP, 4 runs (99 to 102 atoms): 1,029 to 4,419 s each on 16 vCPUs (AMD EPYC, Intel Xeon).", "r²SCAN+rVV10 force constants in VASP, 4 runs (99 to 102 atoms): 896 to 1,665 s each on 16 vCPUs (AMD EPYC, Intel Xeon).", "r²SCAN+rVV10 elastic constants in VASP, 6 runs (99 to 102 atoms): 1,460 to 1,878 s each on 16 vCPUs (AMD EPYC, Intel Xeon).", "HSE06 levels in VASP, 4 runs (99 to 102 atoms): 299 to 469 s each on 16 vCPUs (AMD EPYC).", "r²SCAN optical spectrum in VASP, 4 runs (99 to 102 atoms): 683 to 1,044 s each on 16 vCPUs (AMD EPYC, Intel Xeon)."]}